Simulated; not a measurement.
{"formula": "CaAu3Al3", "space_group": "P2_1/m", "property": "Bader charges", "method": {"name": "r²SCAN, with Bader's analysis of the density", "program": "our DFT code", "known_error": "In our tests on over 100 crystals, our DFT code's and VASP's mean charges of an element differed by 0.01 e in the median, and by about 0.3 e at most, in perchlorates, where our DFT code's match a calculation with all the electrons."}, "notes": ["Sites are numbered by element in the order of the structure's list, and are given only where an element's atoms differ by 0.05 e or more.", "A Bader charge is not an oxidation state: in a salt it's usually smaller, and in an alloy it also counts how the atoms share the space.", "Our own script averages the atoms' charges, and gives any maximum of the density on a bond between two like atoms of a non-metal or metalloid to those atoms.", "Electrons between the atoms, as in an electride, count as an atom's unless the density has a maximum there.", "The values leave out spin–orbit coupling."], "values": {"mean_charges_e": {"Ca": 1.45, "Au": -2.22, "Al": 1.73}, "charges_of_unlike_sites_e": {"Au1": -2.25, "Au2": -2.17, "Au3": -2.23, "Al1": 1.74, "Al2": 1.86, "Al3": 1.6}, "mean_basin_volumes_Å3": {"Ca": 14.7, "Au": 31.8, "Al": 8.0}}, "structure": {"cell": {"a": 7.844, "b": 4.55, "c": 8.515, "beta": 117.88}, "sites": [["Ca", "2e", 0.08, 0.25, 0.3524], ["Au", "2e", 0.2768, 0.25, 0.7691], ["Au", "2e", 0.6226, 0.25, 0.379], ["Au", "2e", 0.8759, 0.25, 0.9208], ["Al", "2e", 0.2661, 0.25, 0.0714], ["Al", "2e", 0.5524, 0.25, 0.6421], ["Al", "2e", 0.6287, 0.25, 0.0671]], "relaxed_in": "r²SCAN", "starting_structure": "a calculated one from the Alexandria database"}, "ground_state": {"method": "r²SCAN", "program": "our DFT code", "energy_above_hull_meV_per_atom": 73, "magnetic_order": "none"}, "run_times": {"this_property": ["Our DFT code, r²SCAN single point with Bader charges (14 atoms, 336 k-points): 23 s on 16 vCPUs (AMD EPYC)."]}}